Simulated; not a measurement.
{"formula": "Cu2Ga2Se3S", "space_group": "C2", "property": "surface energy and band edges", "of": {"face": "(1 1 -1)", "terminations": ["CuGaSeS, with GaSe2 at 1.93 Å beneath it as cut", "Cu, with GaSe2 at 0.13 Å beneath it as cut"]}, "method": {"name": "r²SCAN on a slab, with HSE06 for the band edges that are marked so", "program": "dft", "known_error": "In our tests on ten faces, ionisation energies were on average 0.4 eV off in HSE06 and 0.8 in r²SCAN, and up to 1.1 and 1.7 too low (MgO), and seven faces' affinities 0.3 and 0.4 eV off on average, and up to 0.9 and 1.2; the surface energy is untested."}, "notes": ["The cut breaks 4.7 Ga–Se (2.42 to 2.43 Å), 2.3 Cu–S (2.27 Å) and 2.3 Cu–Se (2.41 Å) bonds per nm², for the two new faces together.", "The slab's two sides differ, so its energy and stress are their means, and any pair of numbers is in the order of the terminations.", "The slab is bare and stoichiometric. A learned potential (PET-OMat) chose its cut and starting positions, from which r²SCAN relaxed it, with its middle held. A reconstruction may have been missed.", "The remaining notes are on the crystal's structure and ground state.", "r²SCAN puts Cu's and Ag's filled d levels too high, so such a compound's gap is typically 0.6 to 1.1 eV too narrow, and can close."], "values": {"mean_surface_energy_J_per_m2": 0.45, "ionisation_energy_eV": [5.15, 5.09], "electron_affinity_eV": [4.42, 4.36], "ionisation_energy_hse06_eV": [5.75, 5.68], "electron_affinity_hse06_eV": [4.21, 4.13], "mean_tensile_surface_stress_averaged_over_directions_N_per_m": 0.5, "outer_atoms_move_out_from_slab_middle_A": [{"Cu": -0.52, "Ga": -0.57, "S": -0.07, "Se": 0.36}, {"Cu": -0.67}]}, "structure": {"cell": {"a": 12.236, "b": 5.542, "c": 5.526, "beta": 116.53}, "sites": [["Cu", "4c", 0.1177, 0, 0.8518], ["Ga", "4c", 0.1232, 0.4804, 0.3787], ["Se", "2a", 0, 0.7396, 0], ["Se", "4c", 0.2502, 0.735, 0.7568], ["S", "2b", 0, 0.2409, 0.5]], "relaxed_in": "r²SCAN", "starting_structure": "a calculated one from the Open Quantum Materials Database", "slab": {"atoms": 40, "thickness_A": 19.6, "surface_cell": {"a": 6.72, "b": 6.74, "gamma": 108.9}}}, "ground_state": {"method": "r²SCAN", "program": "dft", "energy_above_hull_meV_per_atom": 4, "magnetic_order": "none"}, "notes_on_the_results": {"notes": ["Another cut of this face gives 0.44 J/m², as the mean of its two sides."]}, "run_times": {"this_property": ["The learned potential PET-OMat, first guess at the structure, which DFT may not use (8 atoms): 9 s on 4 vCPUs (AMD EPYC).", "The learned potential PET-OMat, screening and relaxations of candidate slabs, 3 runs (at most 128 atoms): from 40 s (1 face) to 2.8 min (15 faces) on 16 vCPUs (Intel Xeon), summing to 4.1 min.", "r²SCAN single point, 15 runs (cell with vacuum): from 29 s (24 atoms, 25 k-points) to 86 s (40 atoms, 25 k-points) on 16 vCPUs (AMD EPYC), summing to 14 min.", "r²SCAN single point, 8 runs: from 35 s (8 atoms, 210 k-points) to 43 s (24 atoms, 9 k-points, cell with vacuum) on 4 vCPUs (AMD EPYC), summing to 5.2 min.", "r²SCAN relaxation in a fixed cell, 10 runs (16 k-points, cell with vacuum): from 27 s (24 atoms, 4 steps) to 66 s (40 atoms, 6 steps) on 16 vCPUs (AMD EPYC), summing to 7.8 min.", "r²SCAN single point with band energies, 5 runs (40 atoms, cell with vacuum): from 85 s (25 k-points, bands at 20 k-points) to 1.8 min (30 k-points, bands at 29 k-points) on 16 vCPUs (AMD EPYC), summing to 8.4 min.", "r²SCAN single point with band energies, 2 runs (8 atoms, bands at 1 k-point): 16 s (135 k-points) and 17 s (5×5×5 k-mesh) on 4 vCPUs (AMD EPYC).", "HSE06 single point (8 atoms, 5×5×5 k-mesh): 66 s on 16 vCPUs (Intel Xeon).", "HSE06 single point, 5 runs (24 atoms, 9 k-points, cell with vacuum): 9.2 to 11 min each on 16 vCPUs (AMD EPYC), summing to 50 min.", "Together these used 23 vCPU-hours.", "These runs were for 5 cuts of its faces together."]}}